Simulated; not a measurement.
{"reaction": "[Sc(C₄H₅O₆)(H₂O)₆]²⁺ ⇌ [Sc(C₄H₄O₆)(H₂O)₄]⁺ + 2 H₂O + H⁺", "what": "Loss of a proton from Sc(III) with 1 × L-tartrate, at a net charge of +2", "ligand": {"name": "L-tartrate", "as_a_neutral_molecule": "C₄H₆O₆", "SMILES_without_its_movable_protons,_and_with_its_donors_numbered": "[O-:2]C(=[O:3])[C@H]([O-:1])[C@@H]([O-:6])C([O-:4])=[O:5]"}, "about": "An equilibrium in water at 25 °C and infinite dilution, of the sort that decides what wet etches, cleans and polishes dissolve and keep in solution. A complex here has one central atom, and is given in its lowest form found, with whatever number of bound waters that has. Ions and ligands are crossed to fill series, so many of these species would really precipitate, polymerise or react further, or form too slowly to be seen, and none of that is considered.", "series": ["Loss of a proton from M(III) with 1 × L-tartrate, at a net charge of +2", "Loss of a proton from Sc(III) with 1 × L, at a net charge of +2", "Loss of a proton from Sc(III) with n × L-tartrate, at a net charge of +4 − 2n", "Loss of a proton from Sc(III) with 1 × L-tartrate, at a net charge of q"], "method": {"solvent": "There are two models of the water, both inside a continuum. The fuller one gives each solute 12 explicit outer waters, beyond any that are bound to its centre. The other has no outer waters. The continuum has no hydrogen bonds, and hydrates small or highly charged ions too weakly, so without outer waters a reaction that neutralises charge is often too favourable by many powers of ten.", "structures": "The learned potential OrbMol-v2, with a cheap continuum and corrections from DFT, searched the number of bound waters, the donors, the protons' places, the shape and the conformation. The lowest forms were then relaxed in B3LYP-D4 by PySCF, in C-PCM water with SMD's radii, with def2-SVP on H to F, def2-TZVP on heavier atoms (less the main groups' f functions), and diffuse functions on N, chalcogens and halogens. They were ranked by their free energy in ωB97M-V, the main method, less 8 kJ/mol for each bound water, which is our estimate of its gain from outer waters. The lowest was given outer waters, as were any close second and any likely form with one or two more bound waters, which may last only among outer ones. The lowest of those was then taken, by that method and the potential's vibrations, or by DFT's own where those were in doubt. It's used in every method. The model with no outer waters uses the form from which that cluster was begun, which needn't be its own lowest. Except under its clusters, a species is described below as it is with no outer waters.", "outer_waters": "The learned potential searched about 250 arrangements of the outer waters on that form, and B3LYP-D4 relaxed the whole of the likeliest cluster in which the solute keeps its protons and ligands. Its vibrations are from one-sided differences of DFT's forces, less the potential's estimate of their anharmonic error. A solute X has the chemical potential of X(H₂O)₁₂, less that of (H₂O)₁₂ at a twelfth of the liquid's concentration. One minimum so stands for the liquid's many arrangements. Bound waters may come off as it relaxes, which leaves more than 12 outer ones, and those further ones are subtracted at water's own chemical potential. The solute's conformation isn't searched again among the waters, so it may keep an inner hydrogen bond that they would really open. A free ligand, or an ion with only water's ligands, usually has the mean of two or three independent searches. Any CCSD(T) value with outer waters is ωB97M-V's, plus what CCSD(T) changes in the reaction without them, in which each proton is for this counted as H₃O⁺ less H₂O. There is none if a species has another form among the waters.", "free_energies": "All methods share the terms for nuclear motion: a rigid rotor with B3LYP-D4's unscaled harmonic vibrations, from differences of its forces, with Grimme's free-rotor entropy for modes under about 100 cm⁻¹. Small imaginary wavenumbers, which waters' nearly free turns often give, count as real. The terms include the spin's multiplicity and the symmetry number, which for a complex and its clusters is that of its donors on the nearest ideal polyhedron, halved if it's chiral and its ligand isn't. A linear complex has the whole molecule's, if that is larger. Other forms, conformers and orbital degeneracy aren't counted. Solutes are at 1 mol/L, and water is the pure liquid.", "energies": "Final energies are single points by PySCF, in the def2-TZVPD basis with density fitting, in SMD's continuum of water at 25 °C, with SMD18's radii for Br and I and at least 2 Å for each metal. Elements past Kr have def2's scalar-relativistic core potentials, and there is no other relativity, no spin–orbit coupling and no counterpoise correction. The second continuum is C-PCM, with 1.2 times the van der Waals radii (1.32 Å for H, and at least 2.4 Å for metals) and no surface tensions. The values in a vacuum are on the same structures. There most ions with two or more negative charges don't bind their last electrons, which only the basis holds in.", "water": "With outer waters, a water molecule's chemical potential is the step from (H₂O)₁₂ to (H₂O)₁₃, by the means of about 16 searches of each. Without them, it's that of one molecule in the continuum, at 55.34 mol/L.", "protons": "With outer waters, the proton's chemical potential is calculated, as the step from (H₂O)₁₂ to H⁺(H₂O)₁₂. Without them it isn't calculated: its hydration free energy is −1112.5 kJ/mol, which Tissandier and colleagues derived from measurements (as given by Kelly, Cramer and Truhlar, J. Phys. Chem. B 111, 408).", "properties": "Charges, spins and Wiberg's bond orders are of ωB97M-V's orbitals in SMD, in intrinsic atomic orbitals that are built on the free atoms' Hartree–Fock orbitals. The frontier levels are that calculation's too, where the lowest empty one is often a diffuse state, and the dipole is about the centre of mass.", "tests": "Of 464 species that were searched again with twice the starts, 13 came out over 14 kJ/mol lower with outer waters, which is 2.5 powers of ten in a constant, and 13 as much higher. The largest fall was 25 kJ/mol. Of 925 searches of outer waters on ions that had several, 1 ended over 25 kJ/mol above their middle one, or the lower of two. Such a stray is left out, but wouldn't be noticed in a complex with a ligand, which nearly always has only one. In 189 reactions with no outer waters, ωB97M-V/def2-QZVPPD was 2.9 kJ/mol from the main method on average (4.2% of their free energies' mean size). In 189 reactions with no outer waters, ωB97M-V by Psi4 was 0.9 kJ/mol from the main method on average (1.3% of their free energies' mean size).", "runs": "The runs below include those on rival forms, whose warnings needn't apply to the forms that are used."}, "results": [{"model": "with 12 outer waters", "equation": "[Sc(C₄H₅O₆)(H₂O)₆]²⁺ ⇌ [Sc(C₄H₄O₆)(H₂O)₄]⁺ + 2 H₂O + H⁺", "known_error": "Against 183 pKa values of complexes and oxoacids that were measured, or follow from measured constants, ωB97M-V's values with 12 outer waters were 1.6 powers of ten off on average (26% of their mean size), with a mean error of −0.3. The other methods' average misses were: PBE0-D3(BJ) 2.2, r²SCAN-D4 2.6, CCSD(T) 2.1 (on 81). Between like-charged cases that differ only in the ion or the ligand, the 1548 changes were off by 55% of their measured mean size, and 90% of the 1221 of a power of ten or more had the right sign. Within one oxidation state, the 563 changes were off by 80% of their measured mean size, and 85% of the 362 of a power of ten or more had the right sign. The check of ωB97M-V, whose marks were 2 powers of ten, 50% and 85%, was missed. For the 27 with this case's charges, the mean error was −0.4, with a standard deviation of 1.6. For the 4 with this ion, the mean error was −0.2. For the 9 with this ligand, the mean error was −1.7, with a standard deviation of 3.1.", "scatter": "Independent searches of one solute's outer waters scatter by about 6 kJ/mol, which here is a standard deviation of about 1.4 in the value.", "pKa": {"ωB97M-V": -0.1, "PBE0-D3(BJ)": -4.1, "r²SCAN-D4": -2.4}, "agreement": "The 3 methods agree in sign, and span 4.0. They share the structures and the model of the water, whose errors aren't in that spread."}, {"model": "with no outer waters", "equation": "[Sc(C₄H₅O₆)(H₂O)₆]²⁺ ⇌ [Sc(C₄H₄O₆)(H₂O)₄]⁺ + 2 H₂O + H⁺", "known_error": "Against 184 pKa values of complexes and oxoacids that were measured, or follow from measured constants, ωB97M-V's values with no outer waters were 3.7 powers of ten off on average (61% of their mean size), with a mean error of −1.6. The other methods' average misses were: PBE0-D3(BJ) 3.7, r²SCAN-D4 3.6, LC-ωPBE-D3(BJ) 3.8, CCSD(T) 4.3 (on 98). Between like-charged cases that differ only in the ion or the ligand, the 1583 changes were off by 91% of their measured mean size, and 87% of the 1256 of a power of ten or more had the right sign. Within one oxidation state, the 564 changes were off by 118% of their measured mean size, and 85% of the 363 of a power of ten or more had the right sign. The check of ωB97M-V, whose marks were 2 powers of ten, 50% and 85%, was missed. For the 27 with this case's charges, the mean error was −3.1, with a standard deviation of 2.6. For the 4 with this ion, the mean error was −1.9. For the 9 with this ligand, the mean error was −3.4, with a standard deviation of 1.5.", "pKa": {"ωB97M-V": -6.9, "PBE0-D3(BJ)": -5.6, "r²SCAN-D4": -5.4, "LC-ωPBE-D3(BJ)": -6.0}, "agreement": "The 4 methods agree in sign, and span 1.5, or 22% of ωB97M-V's value. They share the structures and the model of the water, whose errors aren't in that spread.", "in_another_continuum": {"ωB97M-V in C-PCM": -8.5}}], "free_energy's_parts_kJ_per_mol": {"ωB97M-V energy in a vacuum": 817.3, "ωB97M-V SMD solvation": 380.7, "the protons' cited hydration": -1112.5, "B3LYP-D4 nuclear motion, with spin and symmetry": -125.1, "total with no outer waters": -39.6, "ωB97M-V change to the model with outer waters": 39.0, "total with 12 outer waters": -0.6}, "species": [{"species": "[Sc(C₄H₅O₆)(H₂O)₆]²⁺", "spin": "singlet", "coordination_number": 8, "shape": "dodecahedral", "bonds_to_the_centre": [{"donor": "carboxyl O of C₄H₅O₆", "B3LYP-D4_lengths_Å": [2.103], "ωB97M-V_bond_orders": [0.46]}, {"donor": "alcohol OH of C₄H₅O₆", "B3LYP-D4_lengths_Å": [2.27], "ωB97M-V_bond_orders": [0.29]}, {"donor": "H₂O", "B3LYP-D4_lengths_Å": [2.221, 2.228, 2.228, 2.279, 2.281, 2.319], "ωB97M-V_bond_orders": [0.33, 0.33, 0.33, 0.29, 0.29, 0.27]}], "ωB97M-V_charges_e": {"Sc": 1.45, "C₄H₅O₆": -0.44, "H₂O, on average": 0.17}, "the_ligands'_movable_protons_are_on": {"alcohol O, bound to the centre": 1, "alcohol O": 1, "carboxyl O": 1}, "most_positive_proton": {"on": "O", "ωB97M-V_charge_e": 0.439, "B3LYP-D4_bond_length_Å": 0.97}, "ωB97M-V_levels_eV": {"highest filled": -10.492, "lowest empty": 0.339}, "ωB97M-V_dipole_D": 23.91, "ωB97M-V_SMD_solvation_energy_kJ_per_mol": -976.3, "B3LYP-D4_zero_point_energy_kJ_per_mol": 670.1, "symmetry_number": 1, "searched": {"relaxations by the learned potential": 264, "constitutions ranked by DFT": 32, "forms that DFT began to relax": 9}, "other_forms": [{"form": "[Sc(C₄H₅O₆)(H₂O)₇]²⁺", "spin": "singlet", "shape": "square antiprismatic", "donors": {"carboxyl O of C₄H₅O₆": 1, "H₂O": 7}, "the_ligands'_movable_protons_are_on": {"alcohol O": 2, "carboxyl O": 1}, "free_energy_above_it_with_no_outer_waters_kJ_per_mol": {"ωB97M-V": 9.7, "PBE0-D3(BJ)": 7.6, "r²SCAN-D4": 3.6, "LC-ωPBE-D3(BJ)": 14.9}}, {"form": "[Sc(C₄H₅O₆)(H₂O)₅]²⁺", "spin": "singlet", "shape": "square antiprismatic", "donors": {"carboxyl O of C₄H₅O₆": 2, "alcohol OH of C₄H₅O₆": 1, "H₂O": 5}, "the_ligands'_movable_protons_are_on": {"alcohol O, bound to the centre": 1, "alcohol O": 1, "carboxyl O": 1}, "free_energy_above_it_with_no_outer_waters_kJ_per_mol": {"ωB97M-V": -0.9, "PBE0-D3(BJ)": -0.4, "r²SCAN-D4": 1.2, "LC-ωPBE-D3(BJ)": -3.3}}], "B3LYP-D4_harmonic_wavenumbers_cm⁻¹": "21 32 40 51 92 100 104 113 132 150 162 172 172 177 192 196 201 208 218 223 228 236 252 254 257 272 276 284 300 308 322 328 335 342 358 374 393 402 429 442 459 478 503 528 552 559 571 600 611 618 630 650 669 720 774 833 865 904 914 999 1074 1144 1173 1205 1221 1278 1332 1358 1381 1389 1419 1569 1573 1585 1592 1610 1632 1677 1759 3069 3122 3355 3686 3745 3750 3750 3751 3755 3775 3784 3788 3822 3828 3831 3831 3833", "B3LYP-D4_atoms_Å": "Sc 0.000 0.000 0.000; O -0.852 -1.251 1.460; C -0.246 -2.050 2.262; O -0.794 -2.808 3.064; C 1.288 -2.019 2.170; O 1.624 -1.020 1.216; C 1.831 -3.388 1.742; O 1.243 -3.725 0.504; C 3.362 -3.368 1.720; O 4.018 -3.073 2.700; O 3.884 -3.715 0.552; H 1.694 -1.761 3.159; H 1.551 -4.114 2.524; O 2.027 0.542 -0.895; O 0.613 -1.742 -1.233; O -0.422 1.414 -1.668; O 0.810 1.710 1.175; O -1.717 1.246 0.833; O -1.885 -0.863 -1.039; H 1.733 1.705 1.476; H -0.096 -2.065 -1.812; H -1.983 2.054 0.365; H 2.201 1.451 -1.188; H -1.322 1.623 -1.967; H -2.590 -0.237 -1.269; H 1.464 -4.636 0.253; H 2.462 -0.576 1.417; H 0.140 1.423 -2.459; H 0.275 2.020 1.924; H 2.298 -0.037 -1.625; H 0.906 -2.520 -0.694; H 4.860 -3.708 0.608; H -2.311 -1.530 -0.475; H -2.539 0.757 1.004", "forms_compared_with_outer_waters": {"about": "Each is from its own search, and as DFT left it. Their free energies are by ωB97M-V and the learned potential's vibrations, and are unsure by about 10 kJ/mol. ", "forms": [{"form": "[Sc(C₄H₅O₆)(H₂O)₆]²⁺", "spin": "singlet", "shape": "dodecahedral", "donors": {"carboxyl O of C₄H₅O₆": 1, "alcohol OH of C₄H₅O₆": 1, "H₂O": 6}, "the_ligands'_movable_protons_are_on": {"alcohol O, bound to the centre": 1, "alcohol O": 1, "carboxyl O": 1}, "free_energy_kJ_per_mol": 0}, {"form": "[Sc(C₄H₅O₆)(H₂O)₇]²⁺", "spin": "singlet", "shape": "square antiprismatic", "donors": {"carboxyl O of C₄H₅O₆": 1, "H₂O": 7}, "the_ligands'_movable_protons_are_on": {"alcohol O": 2, "carboxyl O": 1}, "free_energy_kJ_per_mol": 1}]}, "its_clusters_with_outer_waters": [{"hydrogen_bonds_given_to_the_outer_waters": 11, "hydrogen_bonds_taken_from_them": 5, "ωB97M-V_charge_on_them_e": 0.65, "B3LYP-D4_bonds_to_the_centre_Å": {"alcohol OH of C₄H₅O₆": [2.185], "carboxyl O of C₄H₅O₆": [2.232], "H₂O": [2.211, 2.211, 2.264, 2.266, 2.287, 2.356]}, "ωB97M-V_chemical_potential_less_that_with_no_outer_waters_kJ_per_mol": -40.6}], "the_first_cluster's_B3LYP-D4_atoms_Å": "Sc 0.000 0.000 0.000; O -0.711 -0.451 2.067; C -0.019 -1.103 2.924; O -0.349 -1.335 4.093; C 1.304 -1.653 2.378; O 1.568 -0.987 1.157; C 1.160 -3.182 2.180; O -0.049 -3.462 1.513; C 2.395 -3.677 1.431; O 3.446 -3.898 2.020; O 2.237 -3.782 0.133; H 2.114 -1.465 3.095; H 1.176 -3.647 3.179; O 1.569 1.073 -1.128; O 1.123 -1.579 -1.342; O -0.941 0.103 -2.082; O 0.601 1.828 1.196; O -1.799 1.283 0.091; O -1.369 -1.800 -0.107; H 1.513 1.803 1.604; H 0.795 -1.912 -2.208; H -1.860 1.866 0.885; H 1.516 2.060 -1.112; H -1.574 0.835 -2.138; H -1.383 -2.183 -0.998; H -0.209 -4.442 1.488; H 2.555 -0.806 1.007; H -0.290 0.247 -2.812; H -0.037 2.089 1.891; H 1.636 0.817 -2.073; H 1.340 -2.369 -0.810; H 3.124 -3.913 -0.372; H -0.960 -2.492 0.482; H -2.639 0.756 0.085; O -3.176 0.300 3.011; H -3.718 0.141 2.217; H -2.296 -0.061 2.741; O -0.415 -6.114 1.486; H -0.094 -6.522 0.666; H -1.345 -6.384 1.550; O 4.046 -0.392 0.728; H 4.690 -1.027 1.135; H 4.103 -0.546 -0.244; O 4.396 -3.813 -1.244; H 4.369 -4.406 -2.012; H 4.303 -2.898 -1.609; O 3.085 1.763 2.153; H 3.555 2.593 1.981; H 3.547 1.082 1.611; O -3.827 -0.500 0.289; H -4.479 -0.662 -0.410; H -3.127 -1.177 0.168; O 1.183 0.316 -3.783; H 1.196 0.854 -4.588; H 1.131 -0.623 -4.067; O -1.762 2.591 2.485; H -2.393 1.920 2.843; H -2.162 3.460 2.634; O 0.621 -2.378 -3.917; H 1.196 -3.099 -4.219; H -0.257 -2.581 -4.277; O 3.832 -1.212 -1.885; H 4.037 -0.717 -2.692; H 2.849 -1.231 -1.816; O 1.250 3.750 -0.704; H 0.840 3.356 0.095; H 0.515 4.138 -1.202; O 5.692 -2.254 1.834; H 6.367 -2.558 1.208; H 5.025 -2.971 1.859"}, {"species": "[Sc(C₄H₄O₆)(H₂O)₄]⁺", "spin": "singlet", "coordination_number": 7, "shape": "pentagonal bipyramidal", "opposite_each_other": ["H₂O and carboxyl O of C₄H₄O₆"], "bonds_to_the_centre": [{"donor": "carboxyl O of C₄H₄O₆", "B3LYP-D4_lengths_Å": [2.052, 2.126], "ωB97M-V_bond_orders": [0.52, 0.44]}, {"donor": "alcohol OH of C₄H₄O₆", "B3LYP-D4_lengths_Å": [2.281], "ωB97M-V_bond_orders": [0.28]}, {"donor": "H₂O", "B3LYP-D4_lengths_Å": [2.182, 2.201, 2.212, 2.221], "ωB97M-V_bond_orders": [0.34, 0.34, 0.33, 0.34]}], "ωB97M-V_charges_e": {"Sc": 1.43, "C₄H₄O₆": -1.2, "H₂O, on average": 0.19}, "the_ligands'_movable_protons_are_on": {"alcohol O, bound to the centre": 1, "alcohol O": 1}, "most_positive_proton": {"on": "O", "ωB97M-V_charge_e": 0.445, "B3LYP-D4_bond_length_Å": 0.97}, "ωB97M-V_levels_eV": {"highest filled": -10.018, "lowest empty": 0.419}, "ωB97M-V_dipole_D": 30.37, "ωB97M-V_SMD_solvation_energy_kJ_per_mol": -534.0, "B3LYP-D4_zero_point_energy_kJ_per_mol": 499.6, "symmetry_number": 1, "searched": {"relaxations by the learned potential": 264, "constitutions ranked by DFT": 32, "forms that DFT began to relax": 9}, "other_forms": [{"form": "[Sc(C₄H₄O₆)(H₂O)₅]⁺", "spin": "singlet", "shape": "square antiprismatic", "donors": {"carboxyl O of C₄H₄O₆": 2, "alcohol OH of C₄H₄O₆": 1, "H₂O": 5}, "the_ligands'_movable_protons_are_on": {"alcohol O, bound to the centre": 1, "alcohol O": 1}, "free_energy_above_it_with_no_outer_waters_kJ_per_mol": {"ωB97M-V": 13.6, "PBE0-D3(BJ)": 19.1, "r²SCAN-D4": 13.0, "LC-ωPBE-D3(BJ)": 20.5}}, {"form": "[Sc(C₄H₄O₆)(H₂O)₃]⁺", "spin": "singlet", "shape": "octahedral", "donors": {"carboxyl O of C₄H₄O₆": 2, "alcohol OH of C₄H₄O₆": 1, "H₂O": 3}, "the_ligands'_movable_protons_are_on": {"alcohol O, bound to the centre": 1, "alcohol O": 1}, "free_energy_above_it_with_no_outer_waters_kJ_per_mol": {"ωB97M-V": 13.9, "PBE0-D3(BJ)": 7.1, "r²SCAN-D4": 15.5, "LC-ωPBE-D3(BJ)": 6.4}}], "B3LYP-D4_harmonic_wavenumbers_cm⁻¹": "63i 21 56 63 77 82 109 117 141 147 159 168 190 196 199 222 230 242 260 272 282 285 303 313 321 337 340 368 375 380 387 407 442 496 512 531 553 560 569 609 641 729 770 864 878 970 1044 1066 1126 1196 1229 1301 1316 1329 1370 1404 1432 1564 1566 1569 1598 1658 1680 3013 3128 3668 3742 3744 3746 3748 3752 3821 3825 3826 3834", "B3LYP-D4_atoms_Å": "Sc 0.000 0.000 0.000; O -0.934 -0.497 -1.843; C -1.341 -1.692 -2.101; O -1.754 -2.085 -3.194; C -1.235 -2.654 -0.907; O -1.259 -1.879 0.297; C 0.087 -3.454 -0.901; O 0.034 -4.466 -1.874; C 1.346 -2.585 -1.081; O 1.371 -1.455 -0.462; O 2.266 -3.024 -1.774; H -2.068 -3.369 -0.914; H 0.168 -3.888 0.114; O -0.015 -0.445 2.166; O 1.663 1.165 0.899; O -1.777 1.136 0.561; O 0.429 1.655 -1.386; H -2.178 -1.674 0.540; H 0.918 -4.504 -2.286; H -0.602 -1.142 2.504; H -0.004 0.258 2.835; H 2.148 0.786 1.651; H 2.331 1.580 0.330; H -2.042 1.318 1.476; H -2.191 1.810 -0.002; H -0.114 1.688 -2.190; H 0.576 2.572 -1.101", "forms_compared_with_outer_waters": {"about": "Each is from its own search, and as DFT left it. Their free energies are by ωB97M-V and the learned potential's vibrations, and are unsure by about 10 kJ/mol. ", "forms": [{"form": "[Sc(C₄H₄O₆)(H₂O)₄]⁺", "spin": "singlet", "shape": "pentagonal bipyramidal", "donors": {"carboxyl O of C₄H₄O₆": 2, "alcohol OH of C₄H₄O₆": 1, "H₂O": 4}, "the_ligands'_movable_protons_are_on": {"alcohol O, bound to the centre": 1, "alcohol O": 1}, "free_energy_kJ_per_mol": 0}, {"form": "[Sc(C₄H₄O₆)(H₂O)₅]⁺", "spin": "singlet", "shape": "square antiprismatic", "donors": {"carboxyl O of C₄H₄O₆": 2, "alcohol OH of C₄H₄O₆": 1, "H₂O": 5}, "the_ligands'_movable_protons_are_on": {"alcohol O, bound to the centre": 1, "alcohol O": 1}, "free_energy_kJ_per_mol": 5}]}, "its_clusters_with_outer_waters": [{"hydrogen_bonds_given_to_the_outer_waters": 7, "hydrogen_bonds_taken_from_them": 4, "ωB97M-V_charge_on_them_e": 0.43, "B3LYP-D4_bonds_to_the_centre_Å": {"carboxyl O of C₄H₄O₆": [2.091, 2.171], "alcohol OH of C₄H₄O₆": [2.278], "H₂O": [2.127, 2.178, 2.228, 2.246]}, "ωB97M-V_chemical_potential_less_that_with_no_outer_waters_kJ_per_mol": -26.7}], "the_first_cluster's_B3LYP-D4_atoms_Å": "Sc 0.000 0.000 0.000; O -0.558 -0.557 -2.023; C -0.960 -1.751 -2.291; O -1.100 -2.216 -3.426; C -1.237 -2.607 -1.045; O -1.473 -1.738 0.055; C -0.048 -3.516 -0.665; O 0.010 -4.623 -1.530; C 1.309 -2.792 -0.622; O 1.336 -1.604 -0.119; O 2.301 -3.390 -1.047; H -2.110 -3.251 -1.221; H -0.246 -3.841 0.375; O -0.537 -0.391 2.145; O 1.418 1.131 1.294; O -1.687 1.375 0.101; O 0.994 1.400 -1.255; H -2.403 -1.364 -0.012; H 0.956 -4.785 -1.708; H -1.061 -1.204 2.224; H -1.091 0.330 2.543; H 1.494 0.829 2.212; H 2.330 1.391 0.990; H -1.939 1.625 1.030; H -1.595 2.223 -0.415; H 0.899 1.356 -2.237; H 1.478 2.232 -1.056; O -1.036 4.088 3.402; H -0.452 4.119 2.602; H -0.433 4.087 4.161; O 3.145 -0.032 -3.859; H 3.232 -0.899 -4.285; H 3.347 -0.192 -2.903; O 0.680 1.115 -3.927; H 0.071 0.421 -3.597; H 1.562 0.665 -4.004; O 0.468 3.829 -3.203; H 0.525 2.932 -3.603; H 0.333 4.443 -3.940; O -3.753 -0.493 -0.299; H -3.261 0.353 -0.231; H -4.388 -0.482 0.433; O -2.107 1.717 2.733; H -2.985 1.604 3.127; H -1.745 2.578 3.081; O -1.308 3.728 -1.103; H -2.072 4.302 -1.260; H -0.736 3.794 -1.908; O 0.420 3.896 1.092; H 0.675 2.956 1.193; H -0.265 3.889 0.385; O 2.282 3.855 -1.046; H 1.710 4.149 -0.306; H 1.770 4.034 -1.864; O 3.713 -0.443 -1.195; H 3.830 0.408 -0.714; H 2.917 -0.846 -0.789; O 5.754 -2.276 -0.826; H 5.288 -3.113 -0.678; H 5.031 -1.615 -0.945; O 3.775 1.914 0.257; H 3.465 2.688 -0.264; H 4.509 2.226 0.808"}], "run_times": ["a search by a learned potential (OrbMol-v2, with a cheap continuum), with single points and forces by B3LYP-D4 in C-PCM water in PySCF, 2 runs (36 to 37 atoms): 1,023 to 1,336 s each on 16 vCPUs (AMD EPYC).", "relaxation of the likeliest forms by B3LYP-D4 in C-PCM water, in PySCF, 2 runs (33 to 37 atoms): 1,011 to 2,281 s each on 16 vCPUs (Intel Xeon).", "a search by a learned potential (OrbMol-v2, with a cheap continuum), with single points by B3LYP-D4 in C-PCM water in PySCF (3 atoms): 18 s on 8 vCPUs (AMD EPYC).", "relaxation of the likeliest forms by B3LYP-D4 in C-PCM water, in PySCF (3 atoms): 17 s on 4 vCPUs (AMD EPYC).", "vibrations by B3LYP-D4 in C-PCM water, in PySCF (3 atoms): 5 s on 4 vCPUs (AMD EPYC).", "def2-TZVPD single points in PySCF, in four functionals in SMD water, and in ωB97M-V also in C-PCM and a vacuum (3 atoms): 11 s on 4 vCPUs (AMD EPYC).", "def2-TZVPD single points in PySCF, in four functionals in SMD water, and in ωB97M-V also in C-PCM and a vacuum, 2 runs (37 atoms): 963 to 970 s each on 16 vCPUs (AMD EPYC).", "def2-TZVPD single points in PySCF, in four functionals in SMD water, and in ωB97M-V also in C-PCM and a vacuum, 6 runs (24 to 34 atoms): 553 to 1,613 s each on 8 vCPUs (AMD EPYC, Intel Xeon).", "vibrations by B3LYP-D4 in C-PCM water, in PySCF, 3 runs (31 to 37 atoms): 1,451 to 4,055 s each on 32 vCPUs (AMD EPYC).", "a search of outer waters by a learned potential (OrbMol-v2, with a cheap continuum), 4 runs (63 to 73 atoms): 1,036 to 2,293 s each on 32 vCPUs (AMD EPYC, Intel Xeon).", "relaxation with outer waters by B3LYP-D4 in C-PCM water, in PySCF, 4 runs (63 to 73 atoms): 1,176 to 3,007 s each on 32 vCPUs (AMD EPYC, Intel Xeon).", "def2-TZVPD single points in PySCF, in three functionals in SMD water, 2 runs (70 to 73 atoms): 1,249 to 1,331 s each on 60 vCPUs (Intel Xeon).", "vibrations with outer waters by B3LYP-D4 in C-PCM water, in PySCF, 9 runs (63 to 70 atoms): 2,389 to 6,763 s each on 32 vCPUs (AMD EPYC, Intel Xeon).", "vibrations by B3LYP-D4 in C-PCM water, in PySCF, 3 runs (24 to 30 atoms): 1,259 to 1,694 s each on 16 vCPUs (Intel Xeon).", "def2-TZVPD single points in PySCF, in three functionals in SMD water, 2 runs (63 to 66 atoms): 1,175 to 1,250 s each on 32 vCPUs (AMD EPYC)."]}